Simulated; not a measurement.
{"formula": "Au2Se", "space_group": "P4/nmm", "property": "orbital make-up of the electronic states", "method": {"name": "r²SCAN+rVV10, with Löwdin's projections of the states", "program": "our DFT code", "known_error": "In our tests on 61 crystals, our DFT code and VASP agreed within 0.05 eV on a centre and 1 point on a share nine times in ten, but another choice of orbitals often changes a share by 10 to 60% of itself, and typically moves a centre by 0.1 eV, or by 0.3 for an early metal's d and 0.7 for a metal's p."}, "notes": ["Our DFT code projects the states on free atoms' orbitals, made orthogonal by Löwdin's method, and our own script averages over energy, so counts and shares are approximate.", "A shell's centre is the mean energy of the middle 80% of its filled states, over all its element's atoms, and its marks are the means around their 10% and 90% points. Its count includes its share of the bonds, so a formally empty shell has one too.", "Energies are from the Fermi level, and states are counted down to −12 eV, or −17 for Se 4p. A shell may have gaps between its marks, so its centre is a mean and needn't be a level. Weight in a distant band can pull a mark far out, and the centre too.", "Densities of states are of both spins, and are converged to about 5%, except beside narrow peaks and in dips. Those at the Fermi level are averaged over about 0.1 eV, so beside a steep edge they take in its tail.", "The rest of the states lies in shells that aren't named, such as most elements' outer s, or in no orbital, as between the atoms. Most metals' empty p shells aren't projected on, so their neighbours' counts and shares take in part of that weight.", "These states are calculated without spin–orbit coupling, which would split Au 5d and Se 4p."], "caution": "The crystal's structure or ground state is in some doubt; see the notes after the results.", "values": {"filled_shells": {"Au 5d": {"electrons_per_atom": 9.7, "centre_eV": -4.16, "lower_mark_eV": -6.1, "upper_mark_eV": -2.5}, "Se 4p": {"electrons_per_atom": 4.5, "centre_eV": -4.3, "lower_mark_eV": -7.1, "upper_mark_eV": -1.5}}, "states_at_the_fermi_level_per_eV_per_atom": 0.004, "mean_states_per_eV_per_atom_in_ranges_from_the_fermi_level": {"−1.5 to 0 eV": 0.27, "−0.3 to 0 eV": 0.031, "0 to 0.3 eV": 0.002, "0 to 1.5 eV": 0.15}, "shares_at_the_fermi_level_percent": {"Au 5d": 48, "Se 4p": 31, "the rest": 21}, "states_at_the_fermi_level_per_eV_per_atom_of_its_element": {"Au 5d": 0.003, "Se 4p": 0.004}}, "structure": {"origin_choice": 2, "cell": {"a": 5.706, "c": 4.421}, "sites": [["Au", "4d", 0, 0, 0], ["Se", "2c", 0.25, 0.25, 0.343]], "relaxed_in": "r²SCAN+rVV10", "starting_structure": "a calculated one from the Open Quantum Materials Database"}, "ground_state": {"method": "r²SCAN+rVV10", "program": "our DFT code", "energy_above_hull_meV_per_atom": 106, "magnetic_order": "none"}, "notes_on_the_results": {"notes": ["Within 1.5 eV of the Fermi level the density of states, per eV and atom and averaged over about 0.1 eV, is highest (0.71) at the lower end of that range. Within 1.5 eV of the Fermi level it is lowest (0.001) at +0.10 eV.", "The remaining notes are on the crystal's structure and ground state.", "The crystal's relaxation began in space group P2_1/m with 6 atoms in the primitive cell, and ended within 0.03 Å of the higher symmetry of space group P4/nmm.", "The ground state's bands, in r²SCAN+rVV10, touch or overlap only slightly, and that functional can close a real gap."]}, "run_times": {"this_property": ["Our DFT code, r²SCAN+rVV10 single point with density of states (6 atoms, 288 k-points, 2,160-point k-mesh for the density of states): 33 s on 16 vCPUs (AMD EPYC)."]}}